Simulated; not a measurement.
{"formula": "SrRhAuGa2", "space_group": "P4/nmm", "property": "relaxed structure and formation energy", "method": {"name": "r²SCAN", "program": "dft", "known_error": "On alloys and other crystals with few anions or none in our tests, it missed measured formation enthalpies by 0.05 eV per atom and volumes by 1.5% on average. Its competing phases and elements may have used any of our builds. Put on one zero, their energies agreed within 0.13 meV per atom in nine of ten, but about one magnetic run in fifty ended in another state."}, "notes": ["A learned potential took the relaxation's first steps, and DFT finished it. No distortion of lower symmetry was looked for, except any that an order of spins or orbitals brings, so the crystal may be unstable against one.", "The values with spin–orbit coupling rest on a further run, with no atom moved. All the others leave it out.", "The hull is built from a list of measured and predicted phases of these elements, in the same method. Most of those were relaxed by a learned potential and then loosely by DFT, which in a few left the potential's cell as it was.", "In our tests the cohesive energies of 22 transition metals missed by 0.4 eV per atom on average, and a compound carries its elements' errors in proportion.", "The states at the Fermi level are averaged over about 0.1 eV.", "A label such as Ga1 counts that element's sites, in the structure's order.", "The formation energy is relative to fcc Sr (ferromagnetic in r²SCAN, unlike the real metal; the moments lower that metal by about 8 meV per Sr atom), fcc Rh, fcc Au and α-Ga.", "Our list of phases has no other structure of this formula, so none was compared."], "structure": {"origin_choice": 2, "cell": {"a": 4.376, "c": 10.542}, "sites": [["Sr", "2c", 0.25, 0.25, 0.2346], ["Rh", "2a", 0.75, 0.25, 0], ["Au", "2c", 0.25, 0.25, 0.6395], ["Ga", "2b", 0.75, 0.25, 0.5], ["Ga", "2c", 0.25, 0.25, 0.8912]], "relaxed_in": "r²SCAN", "before_relaxation": {"source": "a calculated one from the Open Quantum Materials Database", "space_group": "P4/nmm", "origin_choice": 2, "cell": {"a": 4.419, "c": 10.654}, "sites": [["Sr", "2c", 0.25, 0.25, 0.2339], ["Rh", "2a", 0.75, 0.25, 0], ["Au", "2c", 0.25, 0.25, 0.6412], ["Ga", "2b", 0.75, 0.25, 0.5], ["Ga", "2c", 0.25, 0.25, 0.8903]]}}, "values": {"formation_energy_eV_per_atom": -0.711, "energy_above_hull_meV_per_atom": 15, "cohesive_energy_eV_per_atom": 3.98, "band_gap_eV": 0.0, "states_at_fermi_level_per_eV_per_atom": 0.43, "unenhanced_sommerfeld_coefficient_mJ_per_K2_per_mol_of_atoms": 1.0, "density_g_per_cm3": 8.67, "volume_Å3_per_atom": 20.19, "magnetic_order": "none", "formation_energy_with_spin_orbit_eV_per_atom": -0.721, "band_gap_with_spin_orbit_eV": 0.0, "states_at_fermi_level_with_spin_orbit_per_eV_per_atom": 0.43, "dimensions_of_bonding": 3, "is_polar": false, "nearest_neighbours_Å": {"Rh–Ga": 2.47, "Au–Ga": 2.64, "Sr–Rh": 3.3}, "neighbours": {"Sr": "4 Rh at 3.30 Å, 4 Au at 3.37 Å and 9 Ga (4 at 3.37, 4 at 3.55 and 1 at 3.62 Å)", "Rh": "4 Ga at 2.47 Å, 4 Rh at 3.09 Å and 4 Sr at 3.30 Å", "Au": "5 Ga (4 at 2.64 and 1 at 2.65 Å) and 4 Sr at 3.37 Å", "Ga1": "4 Au at 2.64 Å, 4 Ga at 3.09 Å and 4 Sr at 3.55 Å [distorted cuboctahedron]", "Ga2": "4 Rh at 2.47 Å, 1 Au at 2.65 Å and 4 Sr at 3.37 Å"}, "lowest_mixture_of_other_formulas": [{"formula": "SrAuGa", "space_group": "Imm2", "share_of_atoms": 0.6, "formation_energy_eV_per_atom": -0.726, "structure_is_from": "OQMD"}, {"formula": "RhGa", "space_group": "Pm-3m", "share_of_atoms": 0.4, "formation_energy_eV_per_atom": -0.727, "structure_is_from": "the Materials Project"}], "energy_above_that_mixture_meV_per_atom": 15}, "notes_on_the_results": {"notes": ["No lower state came from starting with parallel spins."]}, "run_times": {"relaxation_and_ground_state": ["The learned potential PET-MAD, first guess at the structure, which DFT may not use (10 atoms): 13 s on 4 vCPUs (AMD EPYC).", "r²SCAN single point, 5 runs (10 atoms): from 9 s (192 k-points, light settings) to 18 s (432 k-points) on 4 vCPUs (AMD EPYC), summing to 68 s.", "r²SCAN relaxation (10 atoms, 196 k-points, 6 steps): 11 s on 16 vCPUs (AMD EPYC).", "r²SCAN single point with band energies (10 atoms, 256 k-points, bands at 115 k-points): 11 s on 16 vCPUs (AMD EPYC).", "r²SCAN single point with density of states (10 atoms, 147 k-points, 1,176-point k-mesh for the density of states): 7 s on 16 vCPUs (AMD EPYC).", "r²SCAN+SOC single point with density of states (10 atoms, 147 k-points, 1,176-point k-mesh for the density of states): 22 s on 16 vCPUs (AMD EPYC).", "Together these used 19 vCPU-minutes."]}}